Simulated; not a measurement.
{"material": "A free film of monoclinic (P2₁/c) Hf0.5Zr0.5O2 with (100) faces, 6 layers of cations thick, at its crystal's own lattice, with 2 × (HCl taken up) on each face of the cell", "series": ["A free film of monoclinic (P2₁/c) Hf0.5Zr0.5O2 with (100) faces, 6 layers of cations thick, at its crystal's own lattice, with both faces ended alike. What changes is the ending.", "A free film of Hf0.5Zr0.5O2 with faces that come from the fluorite cube's {100}, 6 layers of cations thick, at its crystal's own lattice, with 2 × (HCl taken up) on each face of the cell. What changes is the phase and its face.", "A free film of a compound in the phase monoclinic (P2₁/c) with (100) faces, 6 layers of cations thick, at its crystal's own lattice, with 2 × (HCl taken up) on each face of the cell. What changes is the compound.", "A free film of monoclinic (P2₁/c) Hf0.5Zr0.5O2 with (100) faces, 6 layers of cations thick, at its crystal's own lattice, with n × (HCl taken up) on each face of the cell. What changes is the number n."], "method": "Plane-wave PAW DFT in VASP 6.6.1, with static nuclei and a 600 eV cutoff, on a neutral periodic film of Hf6Zr6O24Cl4H4 with 14 Å of vacuum and a dipole correction. It was cut from the crystal's r²SCAN+rVV10 structure (indexed on a cell of 5.107, 5.209 and 5.268 Å at 90.0°, 99.2° and 90.0°), with a face of 5.209 × 5.268 Å at 90.0°. Hf and Zr fill alternate planes, which cross the film. Energies are on a 2×2 k-mesh that is shifted off Γ. Levels are on a 2×2 one with Γ, which can miss a band's edge, and so are HSE06's energies, as differences from r²SCAN+rVV10's. One-shot HSE06 is HSE06's energy and levels on r²SCAN+rVV10's orbitals, without self-consistency. There is no vibrational energy, substrate or electrode. The learned potential PET-MAD, with an electrostatic term of ours, relaxed 483 arrangements of a face on 1 cut of the crystal, with the inside held, and then 18 whole films. With its steps, r²SCAN+rVV10 relaxed 1 structure. No larger cell was searched, and no other phase unless the film fell into it. Every atom was free, with no symmetry. The other functionals' values are single points on that structure and on its crystal's. By our own marks, a film keeps its phase if at most a twentieth of its middle layers' bonds break, as few are new, and as vectors they lie within 0.42 Å of the crystal's on average. A bond that moves by over 1.2 Å counts as broken.", "known_errors": ["We have no measured energy for this sort of ending.", "The crystals' ionisation energies in HSE06, one-shot or self-consistent, against 9 from photoemission on oxides and GaN: 7% off on average (our mark is 10%), and 3 are too large in size; the changes between them are 71% off (mark 50%), and 24 of 27 go the right way. This missed our marks.", "A search with twice the effort, from another seed, found a lower form, by over 0.02 J/m², in 3 of 34 films with an ending or moved ions that keep their phase. The largest gain was 0.09 J/m², or 8% of their mean surface energy.", "The records give the forms so found, but a film with no such start may have missed as much.", "With hydrogen on the faces, the levels depend on which of several nearly tied arrangements is lowest. In 33 of our first 94 watered films with several forms, those within 0.1 eV of each other differed by over 0.5 eV in the vacuum's step, and by up to 1.9 eV, or 30% of an ionisation energy.", "In PBEsol, Quantum ESPRESSO's energies for each area differ from VASP's by 1.1% on average, in 82 of our bare films.", "On average over the 306 of our bare Hf0.5Zr0.5O2 films that had both, one-shot HSE06 differs from self-consistent HSE06 by 0.2% in the energy for each area, +0.05 eV (+0.6%) in the ionisation energy and +0.13 eV (+2.4%) in the gap."], "thickness_at_the_crystal's_density_nm": 1.51, "r²SCAN+rVV10_phase": "Of the 40 bonds that its middle has as cut, it has broken 0, and it has made 0 new. As vectors they lie 0.02 Å from the crystal's. The coordination there is 6.8. So it keeps its phase.", "energies": {"about": "The film's energy over that of its crystal and the gases, for the area of its two faces, so it's their mean. The cell takes up 4 HCl, as free molecules at 0 K.", "surface_energy_J_per_m2": {"r²SCAN+rVV10": -0.201, "r²SCAN": -0.169, "PBEsol": -0.192, "LDA": -0.442, "one-shot HSE06": -0.079, "HSE06": -0.083}, "the_compound's_usual_phase": "monoclinic (P2₁/c)", "the_film's_energy_over_that_phase's_crystal_and_the_gases_meV_per_cation": {"r²SCAN+rVV10": -57.4, "r²SCAN": -48.3, "PBEsol": -54.9, "LDA": -126.2, "one-shot HSE06": -22.5, "HSE06": -23.7}, "coverage": "7.29 × (HCl taken up) per nm²", "energy_of_the_change_from_the_bare_film_eV": {"for": "each (HCl taken up)", "r²SCAN+rVV10": -1.94, "r²SCAN": -1.717, "PBEsol": -1.618, "LDA": -2.02, "one-shot HSE06": -1.538, "HSE06": -1.539, "methods_agree_on_the_sign": "yes"}}, "r²SCAN+rVV10_stress": {"about": "The film's stress beyond its crystal's, as the mean of its two faces. It's positive where a face would shrink, and x is along the cell's first axis.", "surface_stress_N_per_m": {"xx": -2.76, "yy": 0.7, "xy": 0.01}}, "levels_eV": {"the_top's_vacuum_over_the_bottom's": {"r²SCAN+rVV10": 0.0, "r²SCAN": 0.0, "PBEsol": 0.0, "LDA": 0.0, "HSE06": 0.0}, "about_the_edges": "Against the vacuum beside each face. The film's own edges are its last filled and first empty levels, wherever in the film they lie. The crystal's edges are those of the bulk, placed by the mean potential at the middle layers' cations, so they leave out surface states and confinement.", "the_film's_own_edges": {"r²SCAN+rVV10": {"top": {"ionisation_energy": 7.98, "electron_affinity": 4.24}, "bottom": {"ionisation_energy": 7.98, "electron_affinity": 4.24}, "gap": 3.74}, "one-shot HSE06": {"top": {"ionisation_energy": 8.62, "electron_affinity": 3.78}, "bottom": {"ionisation_energy": 8.61, "electron_affinity": 3.78}, "gap": 4.83}, "HSE06": {"top": {"ionisation_energy": 8.57, "electron_affinity": 3.91}, "bottom": {"ionisation_energy": 8.57, "electron_affinity": 3.91}, "gap": 4.66}}, "the_crystal's_edges": {"r²SCAN+rVV10": {"top": {"ionisation_energy": 8.63, "electron_affinity": 4.36}, "bottom": {"ionisation_energy": 8.63, "electron_affinity": 4.36}, "gap": 4.27}, "one-shot HSE06": {"top": {"ionisation_energy": 9.36, "electron_affinity": 3.91}, "bottom": {"ionisation_energy": 9.36, "electron_affinity": 3.91}, "gap": 5.45}, "HSE06": {"top": {"ionisation_energy": 9.4, "electron_affinity": 4.04}, "bottom": {"ionisation_energy": 9.39, "electron_affinity": 4.04}, "gap": 5.35}}, "change_in_the_crystal's_ionisation_energy_from_the_bare_film_as_the_faces'_mean": {"r²SCAN+rVV10": 0.8, "one-shot HSE06": 0.8, "HSE06": 0.83, "methods_agree_on_the_sign": "yes"}}, "r²SCAN+rVV10_structure": {"about": "Coordinations are Hoppe's effective ones, with their weighted bond lengths. An anion's charge is Bader's, with its hydrogens'. A face's anions are those down to 1.2 Å under its outer layer of cations.", "space_group_within_0.05_A": "P2_1", "its_cut_leaves_two_like_faces": true, "the_crystal": {"coordination": 6.7, "bond_A": 2.134, "bader_charge_e": 2.66, "anions": ["4 O on 3 cations at 2.09 Å, -1.31 e", "4 O on 4 cations at 2.20 Å, -1.36 e"]}, "layers_of_cations_from_the_top": {"coordination": [6.7, 6.8, 6.8, 6.8, 6.8, 6.7], "bond_A": [2.22, 2.135, 2.135, 2.135, 2.135, 2.22], "bader_charge_e": [2.62, 2.67, 2.66, 2.66, 2.67, 2.62]}, "spacings_between_them_A": [2.239, 2.789, 2.25, 2.789, 2.238], "their_changes_from_the_crystal's_percent": [-0.5, -0.1, 0.0, -0.1, -0.5], "each_face's_anions_and_any_foreign_ones_inside": {"top": ["2 Cl on 1 cation at 2.40 Å, -0.63 e", "2 O on 4 cations at 2.18 Å, -1.34 e", "2 OH on 2 cations at 2.15 Å, -0.67 e"], "bottom": ["2 Cl on 1 cation at 2.40 Å, -0.63 e", "2 O on 4 cations at 2.18 Å, -1.34 e", "2 OH on 2 cations at 2.15 Å, -0.67 e"]}, "cell_A": [[5.209, 0.0, 0.0], [0.0, 5.268, 0.0], [0.0, 0.0, 30.9]], "fractional_positions": {"Cl": "0.0695 0.6632 0.7741; 0.4225 0.1629 0.7720; 0.9227 0.6298 0.2279; 0.5695 0.1293 0.2259", "H": "0.9426 0.1732 0.7536; 0.5551 0.6682 0.7531; 0.0551 0.1245 0.2469; 0.4430 0.6195 0.2465", "O": "0.8934 0.1351 0.7240; 0.6055 0.6313 0.7236; 0.2671 0.9982 0.6711; 0.2379 0.4936 0.6711; 0.7449 0.9870 0.6546; 0.7613 0.4839 0.6544; 0.1526 0.8910 0.5943; 0.3452 0.3896 0.5935; 0.8446 0.2487 0.5696; 0.6527 0.7474 0.5687; 0.2617 0.1591 0.5087; 0.2440 0.6549 0.5085; 0.7440 0.1389 0.4915; 0.7617 0.6347 0.4913; 0.1527 0.0462 0.4313; 0.3446 0.5449 0.4304; 0.8454 0.4039 0.4064; 0.6527 0.9024 0.4057; 0.2613 0.3093 0.3456; 0.2450 0.8062 0.3454; 0.7379 0.2996 0.3289; 0.7672 0.7950 0.3289; 0.1054 0.1615 0.2764; 0.3936 0.6577 0.2760", "Zr": "0.9684 0.7502 0.6996; 0.4637 0.7340 0.6266; 0.9618 0.9035 0.5365; 0.4618 0.8904 0.4635; 0.9637 0.0595 0.3734; 0.4684 0.0430 0.3004", "Hf": "0.5381 0.2511 0.6986; 0.0409 0.2335 0.6267; 0.5426 0.4036 0.5363; 0.0426 0.3901 0.4636; 0.5408 0.5598 0.3733; 0.0381 0.5420 0.3014"}}, "run_times": ["a crystal's r²SCAN+rVV10 relaxation in VASP, with steps from PET-MAD (12 atoms): 255 s on 16 vCPUs (AMD EPYC).", "a search of the faces with the learned potential PET-MAD, 5 runs (36 to 44 atoms): 123 to 163 s each on 16 vCPUs (AMD EPYC, Intel Xeon).", "a film's r²SCAN+rVV10 relaxation in VASP, with steps from PET-MAD, 4 runs (36 to 44 atoms): 414 to 761 s each on 16 vCPUs (AMD EPYC, Intel Xeon).", "relaxations with the learned potential PET-MAD, 2 runs (36 to 44 atoms): 20 to 38 s each on 8 vCPUs (AMD EPYC, Intel Xeon).", "a film's single points in VASP, in r²SCAN+rVV10, r²SCAN, PBEsol and the LDA, with Bader's charges by critic2, 2 runs (36 to 44 atoms): 462 to 599 s each on 16 vCPUs (Intel Xeon).", "a film's one-shot HSE06 single point in VASP, after one in r²SCAN+rVV10, 2 runs (36 to 44 atoms): 462 to 489 s each on 16 vCPUs (AMD EPYC, Intel Xeon).", "a film's HSE06 single point in VASP, after one in r²SCAN+rVV10, 2 runs (36 to 44 atoms): 2,273 to 2,430 s each on 32 vCPUs (AMD EPYC).", "a crystal's single points in VASP, in r²SCAN+rVV10, r²SCAN, PBEsol and the LDA, with Bader's charges by critic2 (12 atoms): 189 s on 8 vCPUs (AMD EPYC).", "a crystal's one-shot HSE06 single point in VASP, after one in r²SCAN+rVV10, 2 runs (12 atoms): 116 to 210 s each on 8 vCPUs (AMD EPYC).", "a crystal's HSE06 single point in VASP, after one in r²SCAN+rVV10 (12 atoms): 523 s on 16 vCPUs (Intel Xeon).", "a crystal's single points in VASP, in r²SCAN+rVV10, r²SCAN, PBEsol and the LDA, with Bader's charges by critic2 (12 atoms): 322 s on 16 vCPUs (AMD EPYC).", "a crystal's HSE06 single point in VASP, after one in r²SCAN+rVV10 (12 atoms): 929 s on 32 vCPUs (AMD EPYC).", "a molecule's r²SCAN+rVV10 relaxation in VASP, and its single points in the other functionals (2 atoms): 239 s on 16 vCPUs (AMD EPYC)."]}